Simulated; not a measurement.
{"series": "on several surfaces: TiCl₄ dissociates at its bond to Cl", "what_changes": "the surface", "about": "These values are gathered from the members' own records, and the series may have further members that aren't given here. A pair of members is compared in the methods that have both. The methods disagree on it if two put it in opposite orders, each by more than any stated margin, and it's otherwise too close to tell if one is within that margin. Signs are counted likewise. A percentage is null where the mean size is within the margin. Agreement between methods doesn't show that they're right.", "quantities": [{"quantity": "the barrier from the lowest earlier minimum on the surface to the saddle, in eV", "methods_and_checks": [{"for": ["Mo(110), with half a layer of O in threefold hollows (2×1)", "Ru(0001), with a quarter layer of O in hcp hollows (2×2)", "W(110), with half a layer of O in threefold hollows (2×1)", "bare Ag(111)", "bare Al(111)", "bare Au(111)", "bare Ir(111)", "bare Mo(110)", "bare Nb(110)", "bare Pt(111)", "bare Re(0001)", "bare Rh(111)", "bare Ru(0001)", "bare Ta(110)", "bare TiN(100)", "bare W(110)", "bare cubic TaN(100), distorted"], "about": "Plane-wave PAW DFT on slabs in the DFT code, with no zero-point terms. A learned potential proposed the structures, r²SCAN+rVV10 converged them, and any other method is a single point on those. This sort of step missed our check against measurements. Against 10 barriers from the gas to the dissociation of H₂, CH₄ and NH₃ on elemental metals, derived from experiments, r²SCAN+rVV10 was off by 0.34 eV on average (55% of their mean size), and too low in 9. Of 24 differences over 0.3 eV between those cases, r²SCAN+rVV10 had the right sign in 24, and was off by 0.26 eV (35%) on average. Most of the references are for a rigid face, where ours relaxes. That of H₂ on Ru is on the way in from the gas, where ours is a later saddle. No precursor was checked. RPBE has no dispersion term, so can put a state that dispersion binds, as it does a large adsorbed molecule, far too high. The methods' agreement is therefore also counted without it."}, {"for": ["a free monolayer of MoS₂, with one top S in 16 missing", "bare AlN(10-10)", "bare GaAs(110)", "bare Ge(100), with buckled dimers (p(2×2))", "bare InAs(110)", "bare InP(110)", "bare MgO(100)", "bare monoclinic WO₃(001)", "bare rutile TiO₂(110)", "bare β-Ga₂O₃(010)"], "about": "Plane-wave PAW DFT on slabs in the DFT code, with no zero-point terms. A learned potential proposed the structures, r²SCAN+rVV10 converged them, and any other method is a single point on those. This sort of step missed our check against measurements. Against 2 measured activation energies of water's and methanol's sticking on Si(001), with zero-point terms added, r²SCAN+rVV10 was off by 0.45 eV on average (123% of their mean size), and too low in each. On the same structures the error was 0.27 eV (74%) in HSE06-D3(BJ), 0.33 eV (92%) in rev-vdW-DF2, 0.15 eV (40%) in RPBE. An apparent activation energy of sticking is only a rough measure of the saddle's energy from the gas. No precursor was checked. RPBE has no dispersion term, so can put a state that dispersion binds, as it does a large adsorbed molecule, far too high. The methods' agreement is therefore also counted without it."}, {"for": ["bare Co(0001)", "bare Ni(111)", "bare Pd(111)", "bare RuO₂(110)", "bare Ti(0001)"], "about": "Plane-wave PAW DFT on slabs in the DFT code, with no zero-point terms. A learned potential proposed the structures, r²SCAN+rVV10 converged them, and any other method is a single point on those. This sort of step missed our check against measurements. Against 10 barriers from the gas to the dissociation of H₂, CH₄ and NH₃ on elemental metals, derived from experiments, r²SCAN+rVV10 was off by 0.34 eV on average (55% of their mean size), and too low in 9. Of 24 differences over 0.3 eV between those cases, r²SCAN+rVV10 had the right sign in 24, and was off by 0.26 eV (35%) on average. Most of the references are for a rigid face, where ours relaxes. That of H₂ on Ru is on the way in from the gas, where ours is a later saddle. No precursor was checked. The methods' agreement is therefore also counted without them."}], "members": [{"member": "Mo(110), with half a layer of O in threefold hollows (2×1)", "note": "Its own record lists a doubt. Its path starts with one bond already parted, for which no saddle was located.", "r²SCAN+rVV10": 0.02, "rev-vdW-DF2": 0.0, "RPBE": 0.02}, {"member": "Ru(0001), with a quarter layer of O in hcp hollows (2×2)", "note": "Its own record lists a doubt. Its saddle is very loose, or another motion's.", "r²SCAN+rVV10": 0.3, "rev-vdW-DF2": 0.3, "RPBE": 0.3}, {"member": "W(110), with half a layer of O in threefold hollows (2×1)", "note": "A path with no barrier was found."}, {"member": "a free monolayer of MoS₂, with one top S in 16 missing", "note": "Its own record lists a doubt. Its saddle is very loose, or another motion's.", "r²SCAN+rVV10": 0.85, "HSE06-D3(BJ)": 0.53, "rev-vdW-DF2": 0.89, "RPBE": 1.57}, {"member": "bare Ag(111)", "note": "Its own record lists a doubt.", "r²SCAN+rVV10": 0.4, "rev-vdW-DF2": 0.46, "RPBE": 0.79}, {"member": "bare Al(111)", "note": "Its own record lists a doubt.", "r²SCAN+rVV10": 0.24, "rev-vdW-DF2": 0.18, "RPBE": 0.15}, {"member": "bare AlN(10-10)", "note": "Only a part of the step has a saddle."}, {"member": "bare Au(111)", "r²SCAN+rVV10": 0.52, "rev-vdW-DF2": 0.7, "RPBE": 1.25}, {"member": "bare Co(0001)", "r²SCAN+rVV10": 0.19, "rev-vdW-DF2": 0.23, "RPBE": 0.24}, {"member": "bare GaAs(110)", "r²SCAN+rVV10": 0.18, "HSE06-D3(BJ)": 0.13, "rev-vdW-DF2": 0.2, "RPBE": 0.07}, {"member": "bare Ge(100), with buckled dimers (p(2×2))", "note": "A path with no barrier was found."}, {"member": "bare InAs(110)", "r²SCAN+rVV10": 0.24, "HSE06-D3(BJ)": 0.19, "rev-vdW-DF2": 0.25, "RPBE": 0.14}, {"member": "bare InP(110)", "r²SCAN+rVV10": 0.19, "HSE06-D3(BJ)": 0.15, "rev-vdW-DF2": 0.17, "RPBE": 0.04}, {"member": "bare Ir(111)", "note": "Its own record lists a doubt.", "r²SCAN+rVV10": 0.33, "rev-vdW-DF2": 0.33, "RPBE": 0.34}, {"member": "bare MgO(100)", "note": "Only a part of the step has a saddle."}, {"member": "bare Mo(110)", "note": "A path with no barrier was found. "}, {"member": "bare Nb(110)", "note": "Its own record lists a doubt. DFT also found a path with no barrier, whose end or products lie higher.", "r²SCAN+rVV10": 0.22, "rev-vdW-DF2": 0.21, "RPBE": 0.17}, {"member": "bare Ni(111)", "r²SCAN+rVV10": 0.19, "rev-vdW-DF2": 0.12, "RPBE": 0.08}, {"member": "bare Pd(111)", "note": "Its own record lists a doubt.", "r²SCAN+rVV10": 0.13, "rev-vdW-DF2": 0.14, "RPBE": 0.18}, {"member": "bare Pt(111)", "note": "Its own record lists a doubt.", "r²SCAN+rVV10": 0.32, "rev-vdW-DF2": 0.28, "RPBE": 0.23}, {"member": "bare Re(0001)", "note": "Only a later part of the step has a saddle."}, {"member": "bare Rh(111)", "note": "Its own record lists a doubt.", "r²SCAN+rVV10": 0.19, "rev-vdW-DF2": 0.14, "RPBE": -0.12}, {"member": "bare Ru(0001)", "note": "Only a later part of the step has a saddle."}, {"member": "bare RuO₂(110)", "note": "Its own record lists a doubt. Its saddle is very loose, or another motion's.", "r²SCAN+rVV10": 0.1, "rev-vdW-DF2": 0.12, "RPBE": 0.29}, {"member": "bare Ta(110)", "note": "Its own record lists a doubt. ", "r²SCAN+rVV10": 0.08, "rev-vdW-DF2": 0.1, "RPBE": 0.05}, {"member": "bare Ti(0001)", "note": "Its value was withheld."}, {"member": "bare TiN(100)", "note": "Its own record lists a doubt.", "r²SCAN+rVV10": 1.26, "rev-vdW-DF2": 1.22, "RPBE": 1.14}, {"member": "bare W(110)", "note": "A path with no barrier was found."}, {"member": "bare cubic TaN(100), distorted", "note": "Its own record lists a doubt. Its saddle is very loose, or another motion's. The program warned of one of its states in rev-vdW-DF2 and RPBE.", "r²SCAN+rVV10": 0.97, "rev-vdW-DF2": 0.97, "RPBE": 0.93}, {"member": "bare monoclinic WO₃(001)", "note": "Its own record lists a doubt.", "r²SCAN+rVV10": 0.45, "HSE06-D3(BJ)": 0.54, "rev-vdW-DF2": 0.41, "RPBE": 0.38, "ωB97M-V": 0.47}, {"member": "bare rutile TiO₂(110)", "note": "A path with no barrier was found."}, {"member": "bare β-Ga₂O₃(010)", "note": "Other bonds changed too, so its value isn't this step's."}], "agreement": {"margin": 0.03, "rev-vdW-DF2 against r²SCAN+rVV10": {"on_each_member's_sign": {"agree": 20, "disagree": 0, "too_close_to_tell": 1}, "on_each_pair's_order": {"agree": 175, "disagree": 2, "too_close_to_tell": 33}, "mean_difference": 0.00238, "mean_absolute_difference_as_percent_of_the_mean_size": 10.2, "mean_absolute_difference_in_changes_between_members_as_percent_of_their_mean_size": 17.6}, "HSE06-D3(BJ) against r²SCAN+rVV10": {"on_each_member's_sign": {"agree": 5, "disagree": 0}, "on_each_pair's_order": {"agree": 8, "disagree": 0, "too_close_to_tell": 2}, "mean_difference": -0.074, "mean_absolute_difference_as_percent_of_the_mean_size": 28.8, "mean_absolute_difference_in_changes_between_members_as_percent_of_their_mean_size": 51.9}, "RPBE against r²SCAN+rVV10": {"on_each_member's_sign": {"agree": 19, "disagree": 1, "too_close_to_tell": 1}, "on_each_pair's_order": {"agree": 156, "disagree": 23, "too_close_to_tell": 31}, "mean_difference": 0.0414, "mean_absolute_difference_as_percent_of_the_mean_size": 46.3, "mean_absolute_difference_in_changes_between_members_as_percent_of_their_mean_size": 81.7}}}, {"quantity": "the largest rise on the whole way from the reactants to the products, any desorption included, in eV", "methods_and_checks": [{"for": ["Mo(110), with half a layer of O in threefold hollows (2×1)", "Ru(0001), with a quarter layer of O in hcp hollows (2×2)", "W(110), with half a layer of O in threefold hollows (2×1)", "bare Ag(111)", "bare Al(111)", "bare Au(111)", "bare Ir(111)", "bare Mo(110)", "bare Nb(110)", "bare Pt(111)", "bare Re(0001)", "bare Rh(111)", "bare Ru(0001)", "bare Ta(110)", "bare TiN(100)", "bare W(110)", "bare cubic TaN(100), distorted"], "about": "Plane-wave PAW DFT on slabs in the DFT code, with no zero-point terms. A learned potential proposed the structures, r²SCAN+rVV10 converged them, and any other method is a single point on those. This sort of step missed our check against measurements. Against 10 barriers from the gas to the dissociation of H₂, CH₄ and NH₃ on elemental metals, derived from experiments, r²SCAN+rVV10 was off by 0.34 eV on average (55% of their mean size), and too low in 9. Of 24 differences over 0.3 eV between those cases, r²SCAN+rVV10 had the right sign in 24, and was off by 0.26 eV (35%) on average. Most of the references are for a rigid face, where ours relaxes. That of H₂ on Ru is on the way in from the gas, where ours is a later saddle. No precursor was checked. RPBE has no dispersion term, so can put a state that dispersion binds, as it does a large adsorbed molecule, far too high. The methods' agreement is therefore also counted without it."}, {"for": ["a free monolayer of MoS₂, with one top S in 16 missing", "bare AlN(10-10)", "bare GaAs(110)", "bare Ge(100), with buckled dimers (p(2×2))", "bare InAs(110)", "bare InP(110)", "bare MgO(100)", "bare monoclinic WO₃(001)", "bare rutile TiO₂(110)", "bare β-Ga₂O₃(010)"], "about": "Plane-wave PAW DFT on slabs in the DFT code, with no zero-point terms. A learned potential proposed the structures, r²SCAN+rVV10 converged them, and any other method is a single point on those. This sort of step missed our check against measurements. Against 2 measured activation energies of water's and methanol's sticking on Si(001), with zero-point terms added, r²SCAN+rVV10 was off by 0.45 eV on average (123% of their mean size), and too low in each. On the same structures the error was 0.27 eV (74%) in HSE06-D3(BJ), 0.33 eV (92%) in rev-vdW-DF2, 0.15 eV (40%) in RPBE. An apparent activation energy of sticking is only a rough measure of the saddle's energy from the gas. No precursor was checked. RPBE has no dispersion term, so can put a state that dispersion binds, as it does a large adsorbed molecule, far too high. The methods' agreement is therefore also counted without it."}, {"for": ["bare Co(0001)", "bare Ni(111)", "bare Pd(111)", "bare RuO₂(110)", "bare Ti(0001)"], "about": "Plane-wave PAW DFT on slabs in the DFT code, with no zero-point terms. A learned potential proposed the structures, r²SCAN+rVV10 converged them, and any other method is a single point on those. This sort of step missed our check against measurements. Against 10 barriers from the gas to the dissociation of H₂, CH₄ and NH₃ on elemental metals, derived from experiments, r²SCAN+rVV10 was off by 0.34 eV on average (55% of their mean size), and too low in 9. Of 24 differences over 0.3 eV between those cases, r²SCAN+rVV10 had the right sign in 24, and was off by 0.26 eV (35%) on average. Most of the references are for a rigid face, where ours relaxes. That of H₂ on Ru is on the way in from the gas, where ours is a later saddle. No precursor was checked. The methods' agreement is therefore also counted without them."}], "members": [{"member": "Mo(110), with half a layer of O in threefold hollows (2×1)", "note": "Its own record lists a doubt. Its path starts with one bond already parted, for which no saddle was located.", "r²SCAN+rVV10": 0.02, "rev-vdW-DF2": 0.0, "RPBE": 0.02}, {"member": "Ru(0001), with a quarter layer of O in hcp hollows (2×2)", "note": "Its own record lists a doubt. Its saddle is very loose, or another motion's.", "r²SCAN+rVV10": 0.3, "rev-vdW-DF2": 0.3, "RPBE": 0.3}, {"member": "W(110), with half a layer of O in threefold hollows (2×1)", "note": "No saddle was found.", "r²SCAN+rVV10": 0.0}, {"member": "a free monolayer of MoS₂, with one top S in 16 missing", "note": "Its own record lists a doubt. Its saddle is very loose, or another motion's.", "r²SCAN+rVV10": 0.85, "HSE06-D3(BJ)": 0.53, "rev-vdW-DF2": 0.89, "RPBE": 1.87}, {"member": "bare Ag(111)", "note": "Its own record lists a doubt.", "r²SCAN+rVV10": 0.4, "rev-vdW-DF2": 0.46, "RPBE": 1.32}, {"member": "bare Al(111)", "note": "Its own record lists a doubt.", "r²SCAN+rVV10": 0.24, "rev-vdW-DF2": 0.18, "RPBE": 0.24}, {"member": "bare AlN(10-10)", "note": "Other bonds changed too, so its value isn't this step's."}, {"member": "bare Au(111)", "r²SCAN+rVV10": 0.52, "rev-vdW-DF2": 0.7, "RPBE": 1.7}, {"member": "bare Co(0001)", "r²SCAN+rVV10": 0.19, "rev-vdW-DF2": 0.23, "RPBE": 0.24}, {"member": "bare GaAs(110)", "r²SCAN+rVV10": 0.18, "HSE06-D3(BJ)": 0.13, "rev-vdW-DF2": 0.2, "RPBE": 0.49}, {"member": "bare Ge(100), with buckled dimers (p(2×2))", "note": "A path with no barrier was found. The rise from the adsorbed complex is unknown."}, {"member": "bare InAs(110)", "r²SCAN+rVV10": 0.24, "HSE06-D3(BJ)": 0.19, "rev-vdW-DF2": 0.25, "RPBE": 0.44}, {"member": "bare InP(110)", "r²SCAN+rVV10": 0.19, "HSE06-D3(BJ)": 0.15, "rev-vdW-DF2": 0.17, "RPBE": 0.21}, {"member": "bare Ir(111)", "note": "Its own record lists a doubt.", "r²SCAN+rVV10": 0.33, "rev-vdW-DF2": 0.33, "RPBE": 0.34}, {"member": "bare MgO(100)", "note": "Only a part of the step has a saddle."}, {"member": "bare Mo(110)", "note": "A path with no barrier was found. The rise from the adsorbed complex is unknown."}, {"member": "bare Nb(110)", "note": "Its own record lists a doubt. DFT also found a path with no barrier, whose end or products lie higher.", "r²SCAN+rVV10": 0.22, "rev-vdW-DF2": 0.21, "RPBE": 0.17}, {"member": "bare Ni(111)", "r²SCAN+rVV10": 0.19, "rev-vdW-DF2": 0.12, "RPBE": 0.08}, {"member": "bare Pd(111)", "note": "Its own record lists a doubt.", "r²SCAN+rVV10": 0.13, "rev-vdW-DF2": 0.14, "RPBE": 0.5}, {"member": "bare Pt(111)", "note": "Its own record lists a doubt.", "r²SCAN+rVV10": 0.32, "rev-vdW-DF2": 0.28, "RPBE": 0.59}, {"member": "bare Re(0001)", "note": "Only a later part of the step has a saddle."}, {"member": "bare Rh(111)", "note": "Its own record lists a doubt.", "r²SCAN+rVV10": 0.19, "rev-vdW-DF2": 0.14, "RPBE": 0.0}, {"member": "bare Ru(0001)", "note": "Only a later part of the step has a saddle."}, {"member": "bare RuO₂(110)", "note": "Its own record lists a doubt. Its saddle is very loose, or another motion's.", "r²SCAN+rVV10": 0.1, "rev-vdW-DF2": 0.12, "RPBE": 0.37}, {"member": "bare Ta(110)", "note": "Its own record lists a doubt. ", "r²SCAN+rVV10": 0.08, "rev-vdW-DF2": 0.1, "RPBE": 0.05}, {"member": "bare Ti(0001)", "note": "Its value was withheld."}, {"member": "bare TiN(100)", "note": "Its own record lists a doubt.", "r²SCAN+rVV10": 1.26, "rev-vdW-DF2": 1.22, "RPBE": 1.14}, {"member": "bare W(110)", "note": "A path with no barrier was found. The rise from the adsorbed complex is unknown."}, {"member": "bare cubic TaN(100), distorted", "note": "Its own record lists a doubt. Its saddle is very loose, or another motion's. The program warned of one of its states in rev-vdW-DF2 and RPBE.", "r²SCAN+rVV10": 0.97, "rev-vdW-DF2": 0.97, "RPBE": 0.93}, {"member": "bare monoclinic WO₃(001)", "note": "Its own record lists a doubt.", "r²SCAN+rVV10": 0.45, "HSE06-D3(BJ)": 0.54, "rev-vdW-DF2": 0.41, "RPBE": 1.02, "ωB97M-V": 0.47}, {"member": "bare rutile TiO₂(110)", "note": "A path with no barrier was found. The rise from the adsorbed complex is unknown."}, {"member": "bare β-Ga₂O₃(010)", "note": "Other bonds changed too, so its value isn't this step's."}], "agreement": {"margin": 0.03, "rev-vdW-DF2 against r²SCAN+rVV10": {"on_each_member's_sign": {"agree": 20, "disagree": 0, "too_close_to_tell": 1}, "on_each_pair's_order": {"agree": 175, "disagree": 2, "too_close_to_tell": 33}, "mean_difference": 0.00238, "mean_absolute_difference_as_percent_of_the_mean_size": 10.2, "mean_absolute_difference_in_changes_between_members_as_percent_of_their_mean_size": 17.6}, "HSE06-D3(BJ) against r²SCAN+rVV10": {"on_each_member's_sign": {"agree": 5, "disagree": 0}, "on_each_pair's_order": {"agree": 8, "disagree": 0, "too_close_to_tell": 2}, "mean_difference": -0.074, "mean_absolute_difference_as_percent_of_the_mean_size": 28.8, "mean_absolute_difference_in_changes_between_members_as_percent_of_their_mean_size": 51.9}, "RPBE against r²SCAN+rVV10": {"on_each_member's_sign": {"agree": 19, "disagree": 0, "too_close_to_tell": 2}, "on_each_pair's_order": {"agree": 149, "disagree": 32, "too_close_to_tell": 29}, "mean_difference": 0.221, "mean_absolute_difference_as_percent_of_the_mean_size": 77.7, "mean_absolute_difference_in_changes_between_members_as_percent_of_their_mean_size": 130.4}}}, {"quantity": "the saddle's energy from the gas, in eV", "methods_and_checks": [{"for": ["Mo(110), with half a layer of O in threefold hollows (2×1)", "Ru(0001), with a quarter layer of O in hcp hollows (2×2)", "W(110), with half a layer of O in threefold hollows (2×1)", "bare Ag(111)", "bare Al(111)", "bare Au(111)", "bare Ir(111)", "bare Mo(110)", "bare Nb(110)", "bare Pt(111)", "bare Re(0001)", "bare Rh(111)", "bare Ru(0001)", "bare Ta(110)", "bare TiN(100)", "bare W(110)", "bare cubic TaN(100), distorted"], "about": "Plane-wave PAW DFT on slabs in the DFT code, with no zero-point terms. A learned potential proposed the structures, r²SCAN+rVV10 converged them, and any other method is a single point on those. This sort of step missed our check against measurements. Against 10 barriers from the gas to the dissociation of H₂, CH₄ and NH₃ on elemental metals, derived from experiments, r²SCAN+rVV10 was off by 0.34 eV on average (55% of their mean size), and too low in 9. Of 24 differences over 0.3 eV between those cases, r²SCAN+rVV10 had the right sign in 24, and was off by 0.26 eV (35%) on average. Most of the references are for a rigid face, where ours relaxes. That of H₂ on Ru is on the way in from the gas, where ours is a later saddle. No precursor was checked. RPBE has no dispersion term, so can put a state that dispersion binds, as it does a large adsorbed molecule, far too high. The methods' agreement is therefore also counted without it."}, {"for": ["a free monolayer of MoS₂, with one top S in 16 missing", "bare AlN(10-10)", "bare GaAs(110)", "bare Ge(100), with buckled dimers (p(2×2))", "bare InAs(110)", "bare InP(110)", "bare MgO(100)", "bare monoclinic WO₃(001)", "bare rutile TiO₂(110)", "bare β-Ga₂O₃(010)"], "about": "Plane-wave PAW DFT on slabs in the DFT code, with no zero-point terms. A learned potential proposed the structures, r²SCAN+rVV10 converged them, and any other method is a single point on those. This sort of step missed our check against measurements. Against 2 measured activation energies of water's and methanol's sticking on Si(001), with zero-point terms added, r²SCAN+rVV10 was off by 0.45 eV on average (123% of their mean size), and too low in each. On the same structures the error was 0.27 eV (74%) in HSE06-D3(BJ), 0.33 eV (92%) in rev-vdW-DF2, 0.15 eV (40%) in RPBE. An apparent activation energy of sticking is only a rough measure of the saddle's energy from the gas. No precursor was checked. RPBE has no dispersion term, so can put a state that dispersion binds, as it does a large adsorbed molecule, far too high. The methods' agreement is therefore also counted without it."}, {"for": ["bare Co(0001)", "bare Ni(111)", "bare Pd(111)", "bare RuO₂(110)", "bare Ti(0001)"], "about": "Plane-wave PAW DFT on slabs in the DFT code, with no zero-point terms. A learned potential proposed the structures, r²SCAN+rVV10 converged them, and any other method is a single point on those. This sort of step missed our check against measurements. Against 10 barriers from the gas to the dissociation of H₂, CH₄ and NH₃ on elemental metals, derived from experiments, r²SCAN+rVV10 was off by 0.34 eV on average (55% of their mean size), and too low in 9. Of 24 differences over 0.3 eV between those cases, r²SCAN+rVV10 had the right sign in 24, and was off by 0.26 eV (35%) on average. Most of the references are for a rigid face, where ours relaxes. That of H₂ on Ru is on the way in from the gas, where ours is a later saddle. No precursor was checked. The methods' agreement is therefore also counted without them."}], "members": [{"member": "Mo(110), with half a layer of O in threefold hollows (2×1)", "note": "Its own record lists a doubt. Its path starts with one bond already parted, for which no saddle was located.", "r²SCAN+rVV10": -2.09, "rev-vdW-DF2": -1.74, "RPBE": 0.04}, {"member": "Ru(0001), with a quarter layer of O in hcp hollows (2×2)", "note": "Its own record lists a doubt. Its saddle is very loose, or another motion's.", "r²SCAN+rVV10": -2.53, "rev-vdW-DF2": -2.06, "RPBE": -0.09}, {"member": "W(110), with half a layer of O in threefold hollows (2×1)", "note": "A path with no barrier was found."}, {"member": "a free monolayer of MoS₂, with one top S in 16 missing", "note": "Its own record lists a doubt. Its saddle is very loose, or another motion's.", "r²SCAN+rVV10": 0.37, "HSE06-D3(BJ)": -0.26, "rev-vdW-DF2": 0.45, "RPBE": 1.87}, {"member": "bare Ag(111)", "note": "Its own record lists a doubt.", "r²SCAN+rVV10": -0.49, "rev-vdW-DF2": -0.02, "RPBE": 1.32}, {"member": "bare Al(111)", "note": "Its own record lists a doubt.", "r²SCAN+rVV10": -0.91, "rev-vdW-DF2": -1.0, "RPBE": 0.24}, {"member": "bare AlN(10-10)", "note": "Only a part of the step has a saddle."}, {"member": "bare Au(111)", "r²SCAN+rVV10": -0.16, "rev-vdW-DF2": 0.23, "RPBE": 1.7}, {"member": "bare Co(0001)", "r²SCAN+rVV10": -2.5, "rev-vdW-DF2": -2.12, "RPBE": -0.14}, {"member": "bare GaAs(110)", "r²SCAN+rVV10": -0.76, "HSE06-D3(BJ)": -1.12, "rev-vdW-DF2": -0.53, "RPBE": 0.49}, {"member": "bare Ge(100), with buckled dimers (p(2×2))", "note": "A path with no barrier was found."}, {"member": "bare InAs(110)", "r²SCAN+rVV10": -0.8, "HSE06-D3(BJ)": -1.12, "rev-vdW-DF2": -0.55, "RPBE": 0.44}, {"member": "bare InP(110)", "r²SCAN+rVV10": -1.05, "HSE06-D3(BJ)": -1.36, "rev-vdW-DF2": -0.82, "RPBE": 0.21}, {"member": "bare Ir(111)", "note": "Its own record lists a doubt.", "r²SCAN+rVV10": -2.03, "rev-vdW-DF2": -1.49, "RPBE": 0.31}, {"member": "bare MgO(100)", "note": "Only a part of the step has a saddle."}, {"member": "bare Mo(110)", "note": "A path with no barrier was found. "}, {"member": "bare Nb(110)", "note": "Its own record lists a doubt. DFT also found a path with no barrier, whose end or products lie higher.", "r²SCAN+rVV10": -4.79, "rev-vdW-DF2": -4.1, "RPBE": -2.06}, {"member": "bare Ni(111)", "r²SCAN+rVV10": -2.49, "rev-vdW-DF2": -1.84, "RPBE": 0.09}, {"member": "bare Pd(111)", "note": "Its own record lists a doubt.", "r²SCAN+rVV10": -2.05, "rev-vdW-DF2": -1.49, "RPBE": 0.5}, {"member": "bare Pt(111)", "note": "Its own record lists a doubt.", "r²SCAN+rVV10": -1.58, "rev-vdW-DF2": -1.1, "RPBE": 0.59}, {"member": "bare Re(0001)", "note": "Only a later part of the step has a saddle."}, {"member": "bare Rh(111)", "note": "Its own record lists a doubt.", "r²SCAN+rVV10": -2.77, "rev-vdW-DF2": -2.2, "RPBE": -0.38}, {"member": "bare Ru(0001)", "note": "Only a later part of the step has a saddle."}, {"member": "bare RuO₂(110)", "note": "Its own record lists a doubt. Its saddle is very loose, or another motion's.", "r²SCAN+rVV10": -1.27, "rev-vdW-DF2": -1.14, "RPBE": 0.37}, {"member": "bare Ta(110)", "note": "Its own record lists a doubt. ", "r²SCAN+rVV10": -4.33, "rev-vdW-DF2": -3.44, "RPBE": -1.81}, {"member": "bare Ti(0001)", "note": "Its own record lists a doubt. The program warned of one of its states in rev-vdW-DF2.", "r²SCAN+rVV10": -5.24, "rev-vdW-DF2": -5.27, "RPBE": -3.2}, {"member": "bare TiN(100)", "note": "Its own record lists a doubt.", "r²SCAN+rVV10": -3.13, "rev-vdW-DF2": -2.62, "RPBE": -0.94}, {"member": "bare W(110)", "note": "A path with no barrier was found."}, {"member": "bare cubic TaN(100), distorted", "note": "Its own record lists a doubt. Its saddle is very loose, or another motion's. The program warned of one of its states in rev-vdW-DF2 and RPBE.", "r²SCAN+rVV10": -4.34, "rev-vdW-DF2": -3.69, "RPBE": -1.78}, {"member": "bare monoclinic WO₃(001)", "note": "Its own record lists a doubt.", "r²SCAN+rVV10": -0.68, "HSE06-D3(BJ)": -0.54, "rev-vdW-DF2": -0.42, "RPBE": 0.97, "ωB97M-V": -0.57}, {"member": "bare rutile TiO₂(110)", "note": "A path with no barrier was found."}, {"member": "bare β-Ga₂O₃(010)", "note": "Its own record lists a doubt. Its path starts with one bond already parted, for which no saddle was located.", "r²SCAN+rVV10": -3.38, "HSE06-D3(BJ)": -3.57, "rev-vdW-DF2": -2.88, "RPBE": -1.44, "ωB97M-V": -3.46}], "agreement": {"margin": 0.03, "rev-vdW-DF2 against r²SCAN+rVV10": {"on_each_member's_sign": {"agree": 21, "disagree": 1, "too_close_to_tell": 1}, "on_each_pair's_order": {"agree": 246, "disagree": 2, "too_close_to_tell": 5}, "mean_difference": 0.398, "mean_absolute_difference_as_percent_of_the_mean_size": 18.9, "mean_absolute_difference_in_changes_between_members_as_percent_of_their_mean_size": 15.5}, "HSE06-D3(BJ) against r²SCAN+rVV10": {"on_each_member's_sign": {"agree": 5, "disagree": 1}, "on_each_pair's_order": {"agree": 14, "disagree": 0, "too_close_to_tell": 1}, "mean_difference": -0.278, "mean_absolute_difference_as_percent_of_the_mean_size": 27.7, "mean_absolute_difference_in_changes_between_members_as_percent_of_their_mean_size": 22.0}, "ωB97M-V against r²SCAN+rVV10": {"on_each_member's_sign": {"agree": 2, "disagree": 0}, "on_each_pair's_order": {"agree": 1, "disagree": 0}, "mean_difference": 0.015, "mean_absolute_difference_as_percent_of_the_mean_size": 4.7, "mean_absolute_difference_in_changes_between_members_as_percent_of_their_mean_size": 7.0}, "RPBE against r²SCAN+rVV10": {"on_each_member's_sign": {"agree": 10, "disagree": 13}, "on_each_pair's_order": {"agree": 233, "disagree": 14, "too_close_to_tell": 6}, "mean_difference": 2.01, "mean_absolute_difference_as_percent_of_the_mean_size": 93.1, "mean_absolute_difference_in_changes_between_members_as_percent_of_their_mean_size": 32.4}}}, {"quantity": "the reaction energy, in eV", "methods_and_checks": [{"for": ["Mo(110), with half a layer of O in threefold hollows (2×1)", "Ru(0001), with a quarter layer of O in hcp hollows (2×2)", "W(110), with half a layer of O in threefold hollows (2×1)", "bare Ag(111)", "bare Al(111)", "bare Au(111)", "bare Ir(111)", "bare Mo(110)", "bare Nb(110)", "bare Pt(111)", "bare Re(0001)", "bare Rh(111)", "bare Ru(0001)", "bare Ta(110)", "bare TiN(100)", "bare W(110)", "bare cubic TaN(100), distorted"], "about": "Plane-wave PAW DFT on slabs in the DFT code, with no zero-point terms. A learned potential proposed the structures, r²SCAN+rVV10 converged them, and any other method is a single point on those. This sort of step missed our check against measurements. Against 10 barriers from the gas to the dissociation of H₂, CH₄ and NH₃ on elemental metals, derived from experiments, r²SCAN+rVV10 was off by 0.34 eV on average (55% of their mean size), and too low in 9. Of 24 differences over 0.3 eV between those cases, r²SCAN+rVV10 had the right sign in 24, and was off by 0.26 eV (35%) on average. Most of the references are for a rigid face, where ours relaxes. That of H₂ on Ru is on the way in from the gas, where ours is a later saddle. No precursor was checked. RPBE has no dispersion term, so can put a state that dispersion binds, as it does a large adsorbed molecule, far too high. The methods' agreement is therefore also counted without it."}, {"for": ["a free monolayer of MoS₂, with one top S in 16 missing", "bare AlN(10-10)", "bare GaAs(110)", "bare Ge(100), with buckled dimers (p(2×2))", "bare InAs(110)", "bare InP(110)", "bare MgO(100)", "bare monoclinic WO₃(001)", "bare rutile TiO₂(110)", "bare β-Ga₂O₃(010)"], "about": "Plane-wave PAW DFT on slabs in the DFT code, with no zero-point terms. A learned potential proposed the structures, r²SCAN+rVV10 converged them, and any other method is a single point on those. This sort of step missed our check against measurements. Against 2 measured activation energies of water's and methanol's sticking on Si(001), with zero-point terms added, r²SCAN+rVV10 was off by 0.45 eV on average (123% of their mean size), and too low in each. On the same structures the error was 0.27 eV (74%) in HSE06-D3(BJ), 0.33 eV (92%) in rev-vdW-DF2, 0.15 eV (40%) in RPBE. An apparent activation energy of sticking is only a rough measure of the saddle's energy from the gas. No precursor was checked. RPBE has no dispersion term, so can put a state that dispersion binds, as it does a large adsorbed molecule, far too high. The methods' agreement is therefore also counted without it."}, {"for": ["bare Co(0001)", "bare Ni(111)", "bare Pd(111)", "bare RuO₂(110)", "bare Ti(0001)"], "about": "Plane-wave PAW DFT on slabs in the DFT code, with no zero-point terms. A learned potential proposed the structures, r²SCAN+rVV10 converged them, and any other method is a single point on those. This sort of step missed our check against measurements. Against 10 barriers from the gas to the dissociation of H₂, CH₄ and NH₃ on elemental metals, derived from experiments, r²SCAN+rVV10 was off by 0.34 eV on average (55% of their mean size), and too low in 9. Of 24 differences over 0.3 eV between those cases, r²SCAN+rVV10 had the right sign in 24, and was off by 0.26 eV (35%) on average. Most of the references are for a rigid face, where ours relaxes. That of H₂ on Ru is on the way in from the gas, where ours is a later saddle. No precursor was checked. The methods' agreement is therefore also counted without them."}], "members": [{"member": "Mo(110), with half a layer of O in threefold hollows (2×1)", "note": "Its own record lists a doubt.", "r²SCAN+rVV10": -3.11, "rev-vdW-DF2": -2.66, "RPBE": -0.64}, {"member": "Ru(0001), with a quarter layer of O in hcp hollows (2×2)", "note": "Its own record says why its value may be off, so it's left out here."}, {"member": "W(110), with half a layer of O in threefold hollows (2×1)", "r²SCAN+rVV10": -2.61, "rev-vdW-DF2": -2.14, "RPBE": -0.13}, {"member": "a free monolayer of MoS₂, with one top S in 16 missing", "note": "Its own record lists a doubt. In RPBE another of its products lies lower.", "r²SCAN+rVV10": 0.11, "HSE06-D3(BJ)": -0.81, "rev-vdW-DF2": 0.35, "RPBE": 1.89}, {"member": "bare Ag(111)", "note": "Its own record lists a doubt.", "r²SCAN+rVV10": -0.57, "rev-vdW-DF2": -0.12, "RPBE": 1.18}, {"member": "bare Al(111)", "note": "Its own record lists a doubt.", "r²SCAN+rVV10": -0.96, "rev-vdW-DF2": -1.04, "RPBE": 0.11}, {"member": "bare AlN(10-10)", "note": "Its own record lists a doubt. Its barrier is out of a deeper well, in which a bond has already changed.", "r²SCAN+rVV10": -4.11, "HSE06-D3(BJ)": -4.64, "rev-vdW-DF2": -3.73, "RPBE": -2.54}, {"member": "bare Au(111)", "r²SCAN+rVV10": -0.28, "rev-vdW-DF2": 0.1, "RPBE": 1.58}, {"member": "bare Co(0001)", "r²SCAN+rVV10": -2.75, "rev-vdW-DF2": -2.35, "RPBE": -0.56}, {"member": "bare GaAs(110)", "r²SCAN+rVV10": -1.05, "HSE06-D3(BJ)": -1.42, "rev-vdW-DF2": -0.81, "RPBE": 0.36}, {"member": "bare Ge(100), with buckled dimers (p(2×2))", "note": "In RPBE another of its products lies lower.", "r²SCAN+rVV10": -1.33, "HSE06-D3(BJ)": -1.63, "rev-vdW-DF2": -1.0, "RPBE": 0.01}, {"member": "bare InAs(110)", "r²SCAN+rVV10": -1.08, "HSE06-D3(BJ)": -1.41, "rev-vdW-DF2": -0.84, "RPBE": 0.21}, {"member": "bare InP(110)", "r²SCAN+rVV10": -1.29, "HSE06-D3(BJ)": -1.6, "rev-vdW-DF2": -1.05, "RPBE": 0.05}, {"member": "bare Ir(111)", "note": "Its own record lists a doubt.", "r²SCAN+rVV10": -2.26, "rev-vdW-DF2": -1.67, "RPBE": 0.12}, {"member": "bare MgO(100)", "note": "Its value was withheld."}, {"member": "bare Mo(110)", "note": "Its own record lists a doubt.", "r²SCAN+rVV10": -3.95, "rev-vdW-DF2": -3.55, "RPBE": -1.69}, {"member": "bare Nb(110)", "note": "Its own record lists a doubt.", "r²SCAN+rVV10": -4.86, "rev-vdW-DF2": -4.19, "RPBE": -2.25}, {"member": "bare Ni(111)", "r²SCAN+rVV10": -2.76, "rev-vdW-DF2": -2.05, "RPBE": -0.2}, {"member": "bare Pd(111)", "note": "Its own record lists a doubt.", "r²SCAN+rVV10": -2.41, "rev-vdW-DF2": -1.89, "RPBE": 0.08}, {"member": "bare Pt(111)", "note": "Its own record lists a doubt.", "r²SCAN+rVV10": -1.87, "rev-vdW-DF2": -1.31, "RPBE": 0.47}, {"member": "bare Re(0001)", "note": "Its own record lists a doubt.", "r²SCAN+rVV10": -3.11, "rev-vdW-DF2": -2.6, "RPBE": -0.73}, {"member": "bare Rh(111)", "note": "Its own record lists a doubt.", "r²SCAN+rVV10": -3.0, "rev-vdW-DF2": -2.43, "RPBE": -0.6}, {"member": "bare Ru(0001)", "note": "Its own record lists a doubt.", "r²SCAN+rVV10": -3.5, "rev-vdW-DF2": -2.93, "RPBE": -0.94}, {"member": "bare RuO₂(110)", "note": "Its own record lists a doubt.", "r²SCAN+rVV10": -4.05, "rev-vdW-DF2": -3.75, "RPBE": -1.64}, {"member": "bare Ta(110)", "note": "Its own record lists a doubt. ", "r²SCAN+rVV10": -4.77, "rev-vdW-DF2": -3.87, "RPBE": -2.29}, {"member": "bare Ti(0001)", "note": "Its own record lists a doubt. The program warned of one of its states in rev-vdW-DF2.", "r²SCAN+rVV10": -5.59, "rev-vdW-DF2": -5.57, "RPBE": -3.68}, {"member": "bare TiN(100)", "note": "Its own record lists a doubt.", "r²SCAN+rVV10": -3.33, "rev-vdW-DF2": -2.78, "RPBE": -1.19}, {"member": "bare W(110)", "note": "Its own record lists a doubt. On a finer k-mesh, r²SCAN+rVV10 gives -3.73 eV. A deeper minimum, in which a bond had already parted, isn't counted.", "r²SCAN+rVV10": -3.79, "rev-vdW-DF2": -3.35, "RPBE": -1.79}, {"member": "bare cubic TaN(100), distorted", "note": "Its own record lists a doubt. The program warned of one of its states in rev-vdW-DF2 and RPBE.", "r²SCAN+rVV10": -4.5, "rev-vdW-DF2": -3.87, "RPBE": -2.06}, {"member": "bare monoclinic WO₃(001)", "note": "Its own record lists a doubt. In HSE06-D3(BJ) and RPBE another of its products lies lower.", "r²SCAN+rVV10": -0.93, "HSE06-D3(BJ)": -0.56, "rev-vdW-DF2": -0.51, "RPBE": 1.47, "ωB97M-V": -0.91}, {"member": "bare rutile TiO₂(110)", "r²SCAN+rVV10": -2.67, "HSE06-D3(BJ)": -3.05, "rev-vdW-DF2": -2.23, "RPBE": -0.32, "ωB97M-V": -2.78}, {"member": "bare β-Ga₂O₃(010)", "note": "Its own record lists a doubt.", "r²SCAN+rVV10": -4.51, "HSE06-D3(BJ)": -4.8, "rev-vdW-DF2": -3.88, "RPBE": -2.51, "ωB97M-V": -4.63}], "agreement": {"margin": 0.03, "rev-vdW-DF2 against r²SCAN+rVV10": {"on_each_member's_sign": {"agree": 29, "disagree": 1}, "on_each_pair's_order": {"agree": 420, "disagree": 6, "too_close_to_tell": 9}, "mean_difference": 0.439, "mean_absolute_difference_as_percent_of_the_mean_size": 16.4, "mean_absolute_difference_in_changes_between_members_as_percent_of_their_mean_size": 12.5}, "HSE06-D3(BJ) against r²SCAN+rVV10": {"on_each_member's_sign": {"agree": 8, "disagree": 1}, "on_each_pair's_order": {"agree": 33, "disagree": 1, "too_close_to_tell": 2}, "mean_difference": -0.34, "mean_absolute_difference_as_percent_of_the_mean_size": 22.2, "mean_absolute_difference_in_changes_between_members_as_percent_of_their_mean_size": 19.4}, "ωB97M-V against r²SCAN+rVV10": {"on_each_member's_sign": {"agree": 3, "disagree": 0}, "on_each_pair's_order": {"agree": 3, "disagree": 0}, "mean_difference": -0.07, "mean_absolute_difference_as_percent_of_the_mean_size": 3.1, "mean_absolute_difference_in_changes_between_members_as_percent_of_their_mean_size": 3.9}, "RPBE against r²SCAN+rVV10": {"on_each_member's_sign": {"agree": 19, "disagree": 10, "too_close_to_tell": 1}, "on_each_pair's_order": {"agree": 404, "disagree": 22, "too_close_to_tell": 9}, "mean_difference": 2.09, "mean_absolute_difference_as_percent_of_the_mean_size": 77.3, "mean_absolute_difference_in_changes_between_members_as_percent_of_their_mean_size": 28.5}}}, {"quantity": "the adsorption energy, in eV", "methods_and_checks": [{"for": ["Ru(0001), with a quarter layer of O in hcp hollows (2×2)", "W(110), with half a layer of O in threefold hollows (2×1)", "bare Ag(111)", "bare Al(111)", "bare Au(111)", "bare Ir(111)", "bare Mo(110)", "bare Nb(110)", "bare Pt(111)", "bare Re(0001)", "bare Rh(111)", "bare Ru(0001)", "bare Ta(110)", "bare TiN(100)", "bare W(110)", "bare cubic TaN(100), distorted"], "about": "Plane-wave PAW DFT on slabs in the DFT code, with no zero-point terms. A learned potential proposed the structures, r²SCAN+rVV10 converged them, and any other method is a single point on those. This sort of step missed our check against measurements. Against 10 barriers from the gas to the dissociation of H₂, CH₄ and NH₃ on elemental metals, derived from experiments, r²SCAN+rVV10 was off by 0.34 eV on average (55% of their mean size), and too low in 9. Of 24 differences over 0.3 eV between those cases, r²SCAN+rVV10 had the right sign in 24, and was off by 0.26 eV (35%) on average. Most of the references are for a rigid face, where ours relaxes. That of H₂ on Ru is on the way in from the gas, where ours is a later saddle. No precursor was checked. RPBE has no dispersion term, so can put a state that dispersion binds, as it does a large adsorbed molecule, far too high. The methods' agreement is therefore also counted without it."}, {"for": ["a free monolayer of MoS₂, with one top S in 16 missing", "bare AlN(10-10)", "bare GaAs(110)", "bare Ge(100), with buckled dimers (p(2×2))", "bare InAs(110)", "bare InP(110)", "bare MgO(100)", "bare monoclinic WO₃(001)", "bare rutile TiO₂(110)"], "about": "Plane-wave PAW DFT on slabs in the DFT code, with no zero-point terms. A learned potential proposed the structures, r²SCAN+rVV10 converged them, and any other method is a single point on those. This sort of step missed our check against measurements. Against 2 measured activation energies of water's and methanol's sticking on Si(001), with zero-point terms added, r²SCAN+rVV10 was off by 0.45 eV on average (123% of their mean size), and too low in each. On the same structures the error was 0.27 eV (74%) in HSE06-D3(BJ), 0.33 eV (92%) in rev-vdW-DF2, 0.15 eV (40%) in RPBE. An apparent activation energy of sticking is only a rough measure of the saddle's energy from the gas. No precursor was checked. RPBE has no dispersion term, so can put a state that dispersion binds, as it does a large adsorbed molecule, far too high. The methods' agreement is therefore also counted without it."}, {"for": ["bare Co(0001)", "bare Ni(111)", "bare Pd(111)", "bare RuO₂(110)"], "about": "Plane-wave PAW DFT on slabs in the DFT code, with no zero-point terms. A learned potential proposed the structures, r²SCAN+rVV10 converged them, and any other method is a single point on those. This sort of step missed our check against measurements. Against 10 barriers from the gas to the dissociation of H₂, CH₄ and NH₃ on elemental metals, derived from experiments, r²SCAN+rVV10 was off by 0.34 eV on average (55% of their mean size), and too low in 9. Of 24 differences over 0.3 eV between those cases, r²SCAN+rVV10 had the right sign in 24, and was off by 0.26 eV (35%) on average. Most of the references are for a rigid face, where ours relaxes. That of H₂ on Ru is on the way in from the gas, where ours is a later saddle. No precursor was checked. The methods' agreement is therefore also counted without them."}], "members": [{"member": "Ru(0001), with a quarter layer of O in hcp hollows (2×2)", "note": "Its own record lists a doubt.", "r²SCAN+rVV10": -2.84, "rev-vdW-DF2": -2.35, "RPBE": -0.39}, {"member": "W(110), with half a layer of O in threefold hollows (2×1)", "r²SCAN+rVV10": -1.63, "rev-vdW-DF2": -1.32, "RPBE": 0.34}, {"member": "a free monolayer of MoS₂, with one top S in 16 missing", "note": "Its own record lists a doubt.", "r²SCAN+rVV10": -0.48, "HSE06-D3(BJ)": -0.79, "rev-vdW-DF2": -0.45, "RPBE": 0.3}, {"member": "bare Ag(111)", "note": "Its own record lists a doubt.", "r²SCAN+rVV10": -0.89, "rev-vdW-DF2": -0.48, "RPBE": 0.53}, {"member": "bare Al(111)", "note": "Its own record lists a doubt.", "r²SCAN+rVV10": -1.15, "rev-vdW-DF2": -1.17, "RPBE": 0.09}, {"member": "bare AlN(10-10)", "note": "Its own record lists a doubt. In its adsorbed state a bond of the surface's own has already changed. Its barrier is out of a deeper well, in which a bond has already changed.", "r²SCAN+rVV10": -3.86, "HSE06-D3(BJ)": -4.35, "rev-vdW-DF2": -3.45, "RPBE": -2.3}, {"member": "bare Au(111)", "r²SCAN+rVV10": -0.68, "rev-vdW-DF2": -0.47, "RPBE": 0.45}, {"member": "bare Co(0001)", "r²SCAN+rVV10": -2.69, "rev-vdW-DF2": -2.35, "RPBE": -0.38}, {"member": "bare GaAs(110)", "r²SCAN+rVV10": -0.94, "HSE06-D3(BJ)": -1.25, "rev-vdW-DF2": -0.73, "RPBE": 0.43}, {"member": "bare Ge(100), with buckled dimers (p(2×2))", "r²SCAN+rVV10": -1.15, "HSE06-D3(BJ)": -1.41, "rev-vdW-DF2": -0.9, "RPBE": 0.25}, {"member": "bare InAs(110)", "r²SCAN+rVV10": -1.04, "HSE06-D3(BJ)": -1.31, "rev-vdW-DF2": -0.8, "RPBE": 0.29}, {"member": "bare InP(110)", "r²SCAN+rVV10": -1.24, "HSE06-D3(BJ)": -1.51, "rev-vdW-DF2": -0.99, "RPBE": 0.17}, {"member": "bare Ir(111)", "note": "Its own record lists a doubt.", "r²SCAN+rVV10": -2.37, "rev-vdW-DF2": -1.81, "RPBE": -0.03}, {"member": "bare MgO(100)", "note": "In its adsorbed state a bond of the surface's own has already changed.", "r²SCAN+rVV10": -2.31, "HSE06-D3(BJ)": -2.84, "rev-vdW-DF2": -1.89, "RPBE": -0.7, "ωB97M-V": -2.41}, {"member": "bare Mo(110)", "note": "Its own record lists a doubt.", "r²SCAN+rVV10": -3.96, "rev-vdW-DF2": -3.57, "RPBE": -1.68}, {"member": "bare Nb(110)", "note": "Its own record lists a doubt.", "r²SCAN+rVV10": -5.01, "rev-vdW-DF2": -4.32, "RPBE": -2.23}, {"member": "bare Ni(111)", "r²SCAN+rVV10": -2.69, "rev-vdW-DF2": -1.95, "RPBE": 0.01}, {"member": "bare Pd(111)", "note": "Its own record lists a doubt.", "r²SCAN+rVV10": -2.18, "rev-vdW-DF2": -1.63, "RPBE": 0.32}, {"member": "bare Pt(111)", "note": "Its own record lists a doubt.", "r²SCAN+rVV10": -1.9, "rev-vdW-DF2": -1.38, "RPBE": 0.37}, {"member": "bare Re(0001)", "note": "Its own record lists a doubt. Its path starts with one bond already parted, for which no saddle was located.", "r²SCAN+rVV10": -3.17, "rev-vdW-DF2": -2.68, "RPBE": -0.77}, {"member": "bare Rh(111)", "note": "Its own record lists a doubt.", "r²SCAN+rVV10": -2.97, "rev-vdW-DF2": -2.34, "RPBE": -0.25}, {"member": "bare Ru(0001)", "note": "Its own record lists a doubt. Its path starts with one bond already parted, for which no saddle was located.", "r²SCAN+rVV10": -3.53, "rev-vdW-DF2": -2.96, "RPBE": -0.9}, {"member": "bare RuO₂(110)", "note": "Its own record lists a doubt.", "r²SCAN+rVV10": -1.36, "rev-vdW-DF2": -1.26, "RPBE": 0.08}, {"member": "bare Ta(110)", "note": "Its own record lists a doubt. ", "r²SCAN+rVV10": -4.4, "rev-vdW-DF2": -3.54, "RPBE": -1.86}, {"member": "bare TiN(100)", "note": "Its own record lists a doubt.", "r²SCAN+rVV10": -4.39, "rev-vdW-DF2": -3.84, "RPBE": -2.08}, {"member": "bare W(110)", "note": "Its own record lists a doubt. On a finer k-mesh, r²SCAN+rVV10 gives -3.73 eV. A deeper minimum, in which a bond had already parted, isn't counted.", "r²SCAN+rVV10": -3.78, "rev-vdW-DF2": -3.39, "RPBE": -1.59}, {"member": "bare cubic TaN(100), distorted", "note": "Its own record lists a doubt. The program warned of one of its states in rev-vdW-DF2 and RPBE.", "r²SCAN+rVV10": -5.31, "rev-vdW-DF2": -4.66, "RPBE": -2.71}, {"member": "bare monoclinic WO₃(001)", "note": "Its own record lists a doubt.", "r²SCAN+rVV10": -1.13, "HSE06-D3(BJ)": -1.08, "rev-vdW-DF2": -0.83, "RPBE": 0.59, "ωB97M-V": -1.05}, {"member": "bare rutile TiO₂(110)", "r²SCAN+rVV10": -0.77, "HSE06-D3(BJ)": -1.02, "rev-vdW-DF2": -0.61, "RPBE": 0.4, "ωB97M-V": -0.83}], "agreement": {"margin": 0.03, "rev-vdW-DF2 against r²SCAN+rVV10": {"on_each_member's_sign": {"agree": 29, "disagree": 0}, "on_each_pair's_order": {"agree": 390, "disagree": 3, "too_close_to_tell": 13}, "mean_difference": 0.403, "mean_absolute_difference_as_percent_of_the_mean_size": 16.8, "mean_absolute_difference_in_changes_between_members_as_percent_of_their_mean_size": 15.2}, "HSE06-D3(BJ) against r²SCAN+rVV10": {"on_each_member's_sign": {"agree": 9, "disagree": 0}, "on_each_pair's_order": {"agree": 33, "disagree": 2, "too_close_to_tell": 1}, "mean_difference": -0.293, "mean_absolute_difference_as_percent_of_the_mean_size": 21.2, "mean_absolute_difference_in_changes_between_members_as_percent_of_their_mean_size": 16.9}, "ωB97M-V against r²SCAN+rVV10": {"on_each_member's_sign": {"agree": 3, "disagree": 0}, "on_each_pair's_order": {"agree": 3, "disagree": 0}, "mean_difference": -0.0267, "mean_absolute_difference_as_percent_of_the_mean_size": 5.7, "mean_absolute_difference_in_changes_between_members_as_percent_of_their_mean_size": 11.7}, "RPBE against r²SCAN+rVV10": {"on_each_member's_sign": {"agree": 13, "disagree": 14, "too_close_to_tell": 2}, "on_each_pair's_order": {"agree": 350, "disagree": 41, "too_close_to_tell": 15}, "mean_difference": 1.95, "mean_absolute_difference_as_percent_of_the_mean_size": 81.0, "mean_absolute_difference_in_changes_between_members_as_percent_of_their_mean_size": 41.8}}}]}